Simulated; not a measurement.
{"formula": "CaWO4", "space_group": "I4_1/a", "property": "the elastic constants, and the bulk, shear and Young's moduli, in a hybrid", "method": {"name": "small strains in a hybrid, starting from the crystal as relaxed in r²SCANh", "program": "dft", "run_in": "r²SCANh", "as_run": ["The DFT code strained the relaxed crystal in r²SCANh. Its stresses are corrected for a coarse k-mesh by runs of r²SCAN."], "in_general": "The crystal is strained slightly along each independent direction, in the hybrid that relaxed it and its own magnetic order. Each cell's atoms are relaxed on a coarse k-mesh, and r²SCAN's change of stress on a fine one corrects for that, except in a magnetic or correlated insulator, or where a strain nearly closes r²SCAN's gap. The moduli are Hill's means at 0 K. The DFT code relaxes the crystal and each strained cell's atoms, and gives the stresses. Our own scripts combine them and fit the constants."}, "notes": ["The DFT code strained the relaxed crystal in r²SCANh. Its stresses are corrected for a coarse k-mesh by runs of r²SCAN."], "values": {"bulk_modulus_in_GPa": 86, "shear_modulus_in_GPa": 39, "Young's_modulus_in_GPa": 102}, "structure": {"origin_choice": 2, "cell": {"a": 5.233, "c": 11.321}, "sites": [["Ca", "4a", 0, 0.25, 0.125], ["W", "4b", 0, 0.25, 0.625], ["O", "16f", 0.1532, 0.009, 0.7108]], "relaxed_in": "r²SCANh", "starting_structure": "a measured one from the Crystallography Open Database"}, "notes_on_the_results": {"notes": ["Elastic constants in GPa (atoms relaxed under strains of about 1%, x along a and y in the plane of a and b): C₁₁ = 155, C₁₂ = 67.9, C₁₃ = 48.4, C₃₃ = 137, C₄₄ = 34.7, C₆₆ = 43.4, C₁₆ = −19.2.", "A polycrystal, by Hill's mean: bulk modulus 85.8 GPa, shear modulus 39.3 GPa, Young's modulus 102 GPa, Poisson's ratio 0.30.", "Held at the hybrid's lattice and not its own, and with its atoms relaxed, r²SCAN gives a bulk modulus of 87.1 GPa and a shear modulus of 38.8 GPa."]}, "run_times": {"this_calculation": ["r²SCAN relaxation in a fixed cell for the elastic constants (12 atoms, 128 k-points, 4 steps): 20 s on 4 vCPUs (Intel Xeon).", "r²SCAN relaxation in a fixed cell for the elastic constants, 4 runs (12 atoms, 128 k-points, 6 steps): 13 to 29 s each on 16 vCPUs, summing to 76 s.", "r²SCANh relaxation in a fixed cell for the elastic constants, 4 runs (12 atoms, 3×3×3 k-mesh): from 47 s (3 steps) to 1.7 min (5 steps) on 16 vCPUs (AMD EPYC), summing to 4.4 min.", "r²SCAN single point for the elastic constants, 8 runs (12 atoms): from 2 s (3×3×3 k-mesh) to 11 s (128 k-points) on 4 vCPUs, summing to 44 s.", "Together these used 95 vCPU-minutes."]}}